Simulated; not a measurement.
{"formula": "NaLa2IrO6", "space_group": "P2_1/c", "property": "a calculation that gave no result", "of": {"calculation": "magnetocrystalline anisotropy", "settings": {"functional": "r2SCAN", "self-consistent": false}}, "method": {"name": "magnetocrystalline anisotropy, for the crystal as relaxed in r²SCAN", "program": "dft"}, "notes": ["The remaining notes are on the crystal's structure and ground state.", "The magnetic orders were compared without spin–orbit coupling, which is strong on Ir, and can change which is lowest.", "r²SCAN can choose the wrong magnetic order, or give one to a crystal that really has none."], "caution": "The crystal's structure or ground state is in some doubt; see the notes after the results.", "structure": {"cell": {"a": 5.586, "b": 5.924, "c": 9.691, "beta": 123.44}, "sites": [["Na", "2a", 0, 0, 0], ["La", "4e", 0.2293, 0.0663, 0.744], ["Ir", "2d", 0.5, 0, 0.5], ["O", "4e", 0.1552, 0.1763, 0.449], ["O", "4e", 0.2806, 0.7247, 0.4441], ["O", "4e", 0.3666, 0.0398, 0.2635]], "relaxed_in": "r²SCAN", "starting_structure": "a measured one from the Crystallography Open Database"}, "ground_state": {"method": "r²SCAN", "program": "dft", "energy_above_hull_meV_per_atom": 0, "magnetic_order": "antiferromagnetic"}, "notes_on_the_results": {"notes": ["The anisotropy is not settled, since second variation couldn't be solved, and self-consistent runs alone aren't made for an order of so low a symmetry. The finest k-mesh has 45 points, with a smearing of 0.05 eV.", "The remaining notes are on the crystal's structure and ground state.", "Without a U, the gap in r²SCAN of a compound with moments on an open d shell can be several times too narrow.", "By the formula's charges, its Ir has four 5d electrons, and in an octahedron spin–orbit coupling usually leaves such an ion with no moment (J = 0). So the real crystal may well have no moments on Ir, and no order of them. In our tests K₂OsBr₆ and Ba₂YIrO₆ kept their moments even with the coupling, though both are really non-magnetic (Warzanowski et al., doi:10.1103/PhysRevB.108.125120, 2023; and Hammerath et al., arXiv:1707.06027, 2017)."]}, "run_times": {"this_calculation": ["r²SCAN single point with force-theorem magnetic anisotropy, stopped by an error (40 atoms, 45 k-points, spin-polarised): 4.4 min on 16 vCPUs (AMD EPYC).", "r²SCAN single point (40 atoms, 45 k-points, spin-polarised): 89 s on 16 vCPUs (AMD EPYC).", "pymatgen, Ewald sums of magnetic dipoles: 1 s on 4 vCPUs (Intel Xeon).", "Together these used 94 vCPU-minutes."]}}